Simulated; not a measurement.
{"property": "capture of carriers at a defect's level", "host": "zinc-blende GaAs", "formula": "GaAs", "space_group": "F-43m", "defect": "Be on a site of Ga next to Si on a site of As", "symbol": "Be_Ga–Si_As", "level": "(0/-1)", "series": ["Capture at the levels of Be_Ga–Si_As in zinc-blende GaAs", "Capture at the (0/-1) level of Be_Ga in zinc-blende GaAs, alone and with a neighbouring defect", "Capture at the (0/-1) level of Si_As in zinc-blende GaAs, alone and with a neighbouring defect"], "method": "Every value is calculated by DFT, and not measured, in our plane-wave PAW DFT code. Each is under its method's name: the screened hybrid HSE06; DD-r²SCAN, which is r²SCAN with a share of 1/ε∞ = 0.086 of unscreened exact exchange; the middle-range hybrid HISS; or plain r²SCAN, whose gap is too narrow. The cell has 216 sites, on r²SCAN's lattice, with one mean-value k-point and smooth cutoffs centred on 300 eV (HSE06 and HISS) and 360 eV (DD-r²SCAN and r²SCAN). The defect's runs and the band edges take large frozen cores for As. Each charge's start came from a search of many sites, shapes and spins in r²SCAN and HSE06, on an earlier build. HSE06 relaxed those starts. To find two states that a downhill path joins, one charge's structure is then given the other charge and relaxed. Each method relaxed both states at those spins, and followed each along the line through the minima, with closed shells kept unpolarised. Lower electronic states were searched for at both minima's structures, and not at the other points. The points take a looser SCF tolerance than the default, which moved a test's energy by under 0.2 meV. Where the carrier leaves its orbital on the defect, the difference of the two curves is extended as a straight line. Levels have Kumagai and Oba's correction (Phys. Rev. B 89, 195205), and count from that method's own band edges. The ions beyond the cell are added, as a second vibration that a point charge displaces, to the relaxation energies, Huang–Rhys factors, light, barriers and cross-sections. Cross-sections follow Alkauskas, Yan and Van de Walle (Phys. Rev. B 90, 075202), on each method's anharmonic curves. All take HSE06's electron–phonon coupling with the bands within 26 meV of the edge, uncorrected for the cell's charge, and a point charge's Sommerfeld factor at HSE06's harmonic mean mass. That analysis is by our own code. There is no spin–orbit coupling, dispersion term, vibrational entropy or narrowing of the gap by vibrations.", "lab_check": {"result": "This kind missed most of the marks that were set before it was compared with measurements. Only its levels passed. The figures are HSE06's, mostly for Si, Ge and GaN, and no gate oxide or silicon nitride was checked.", "levels": "Passed in HSE06 and DD-r²SCAN, and missed in the other two. 55 of 57 were found, and missed by 0.13 eV on average (10% of the gap), and by up to 0.67. DD-r²SCAN's missed by 0.13, HISS's by 0.18 and r²SCAN's by 0.28. Differences within a host missed by 0.14 eV, which is 90% of their mean size, though those over 0.2 eV had the right sign in 93% of pairs. The only three in oxides (Ga₂O₃ and ZnO) were all about 0.4 eV too shallow (34 to 71% of their depth). HSE06's gaps of GaN and AlN are 8% too narrow, and the other hybrids' 5 to 16% too wide. Oxides' gaps may be further off.", "relaxation_energies": "Missed. 20 were too large by 0.17 eV on average (53% of the measured mean), as an offset and not a factor, and the other hybrids' were larger still. In GaN about 0.07 eV of that comes from how the measured ones are defined. Changes within a host were good to 28%, and those over 0.1 eV had the right sign in 96% of pairs. Ten phonon energies were 37% too low, largely as they leave out the ions beyond the cell.", "light": "Missed. All 16 energies were too low, by 0.45 eV on average (17%; DD-r²SCAN's missed by 12% and HISS's by 11%) and by up to 1.3 in ZnO, though changes over 0.2 eV within a host all had the right sign. Ten widths in GaN were within 11% on average, but their order was unreliable.", "cross_sections": "Missed badly. 30 of 44 got a value. The 16 that release under three times their relaxation energy were off by a median factor of 10, and by up to 10⁵. The other 14 were off by a median factor of about 6,000, and by up to 10¹⁰ or more, nearly all too low, as were all 7 at attractive centres.", "barriers": "Missed. The cross-sections' own had a value for only 11, which missed by 0.02 eV on average, or as much as their size. Of the 16 classical barriers on the curves, 8 were under 0.1 eV, and the rest were 0.12 to 2.3 eV. So a high barrier or a small cross-section here doesn't show that the real capture is slow."}, "known_error": "A random sample, of 69 levels of 25 defects, was repeated in HSE06 in a cell about twice as large, at one k-point. In gaps over 2 eV the levels moved by 0.3% of the gap on average, the relaxation energies by 1.5% of their mean and the barriers by 5% of theirs. In narrower gaps those were 1.3%, 7% and 27%, the last mostly in a few cases. Cross-sections typically moved under twofold, but at worst by over 10⁵ (in Ge). By the later, fuller set of those repeats, about one in nine distances between the minima, and one in seven Huang–Rhys factors, moved by 10% or more. Searching 26 crossings in all coordinates changed their barriers by about 20% of their mean, and lowered 5 by over 0.1 eV. In a small cell, VASP's HSE06 repeated 172 sums of the two relaxation energies to 0.3% of their mean in the wider gaps, and to 0.5% in the narrower. In one more it ended in another electronic state, and was 55% higher. A barrier that rests on an extended curve is rough. Searching 61 defects again, with three times the random moves, found a lower state at 7 of their 183 stable charges (4%).", "definitions": "Q is the mass-weighted distance along the straight line from the higher charge's minimum (x = 0) to the lower's (x = 1). A charge's relaxation energy is its energy at the other's structure above its own minimum. Its phonon energy is from the cell's curvature along Q about that minimum, and its Huang–Rhys factor counts the phonons in its relaxation. A barrier on the curves is the least classical energy at which the two states meet, with the carrier at its band's edge. Tunnelling or a crossing off the line can make a real activation energy far lower, and a repulsive centre's field adds to it. Marcus's is (released − λ)²/4λ, for the mean relaxation energy λ, where the two are within twofold. A capture is inverted if it releases more than the final charge's relaxation energy. Light's energies are vertical ones, between the level and that band's edge. They're given where they lie in the gap and both charges keep the carrier on the defect, and don't show that it glows. A width is at half height, for a Gaussian. It takes one vibration along the line for all those in the cell, and so is narrower than they would give wherever soft and stiff ones both take part. A cross-section is for direct capture by many phonons alone, into one final structure, and is the coefficient over √(3kT/m), with the density-of-states mass. It leaves out capture through excited or hydrogen-like states, other vibrations, Auger capture and light, so a real one can be far larger. The carrier is taken to be in its band, though many oxides trap holes by themselves. A host's atom between the sites, with an empty site beside it, has sometimes just swung aside by about 1 Å, with its bonds whole. A small v is a vacancy.", "notes_with_values_in_HSE06_unless_they_name_another_method": ["Some of these results are doubtful; see the notes after them."], "band_gap_eV": {"HSE06": 1.35, "DD-r²SCAN": 1.35, "HISS": 1.72, "r²SCAN": 0.96}, "level_above_valence_band_eV": {"HSE06": 0.15, "DD-r²SCAN": 0.16, "HISS": 0.32}, "distance_between_the_minima_u½Å": {"HSE06": 2.49, "DD-r²SCAN": 0.75, "HISS": 3.1}, "longest_move_of_an_atom_Å": {"HSE06": 0.31, "DD-r²SCAN": 0.08, "HISS": 0.41}, "part_of_each_relaxation_energy_from_ions_beyond_the_cell_eV": 0.01, "states": [{"charge": 0, "net_spin_μB": 0, "structure_in_HSE06": "One Be lies 0.40 Å from a 4-fold site of Ga, with 3 As at 2.21 Å. One Si lies on a 4-fold site of As, with 3 Ga at 2.39 Å and 1 Be at 3.04 Å. Those two atoms are 3.04 Å apart.", "relaxation_is_a_rough_one_from_an_extended_curve_in": "HSE06", "relaxation_energy_eV": {"HSE06": 0.09, "DD-r²SCAN": 0.04, "HISS": 0.29}, "phonon_energy_meV": {"HSE06": 13, "DD-r²SCAN": 18, "HISS": 19}, "Huang_Rhys_factor": {"HSE06": 6.4, "DD-r²SCAN": 1.6, "HISS": 15.0}}, {"charge": -1, "net_spin_μB": 1, "structure_in_HSE06": "One Be lies on a 4-fold site of Ga, with 3 As at 2.25 to 2.26 Å and 1 Si at 2.44 Å. One Si lies on a 4-fold site of As, with 3 Ga at 2.39 to 2.40 Å and 1 Be at 2.44 Å. Those two atoms are 2.44 Å apart.", "relaxation_energy_eV": {"HSE06": 0.36, "DD-r²SCAN": 0.05, "HISS": 0.49}, "phonon_energy_meV": {"HSE06": 25, "DD-r²SCAN": 24, "HISS": 25}, "Huang_Rhys_factor": {"HSE06": 14.0, "DD-r²SCAN": 2.0, "HISS": 19.0}}], "electron_capture": {"reaction": "Be_Ga–Si_As(0) + e⁻ → Be_Ga–Si_As(-1)", "centre": "neutral", "energy_released_eV": {"HSE06": 1.2, "DD-r²SCAN": 1.19, "HISS": 1.39}, "barrier_rests_on_an_extended_curve_in": "HSE06 and DD-r²SCAN", "barrier_on_the_curves_eV": {"HSE06": 0.47, "DD-r²SCAN": 1.87, "HISS": "not found, as the level stops moving"}, "Marcus's_barrier_eV": {"DD-r²SCAN": "over 2.5", "HISS": 0.64}, "emitted_light_eV": {"HSE06": 0.85, "DD-r²SCAN": 1.14, "HISS": 0.9}, "its_width_at_0_K_eV": {"HSE06": 0.23, "DD-r²SCAN": 0.1, "HISS": 0.21}, "absorbed_light_that_frees_the_carrier_eV": {"DD-r²SCAN": 1.23, "HISS": 1.68}, "doubts_on_the_cross_section": "In HSE06 the capture releases over three times its relaxation energy, where one vibration gives far too little, and other routes usually take over. The coupling along the line is very weak, as it is where symmetry forbids it, so other vibrations, or a band just past the edge, may carry the capture.", "direct_multiphonon_cross_section_at_300_K_cm²": {"HSE06": 1.2e-24}, "in_HSE06": {"coupling_eV_per_u½Å": 0.0005, "coupling_taken_at": "Be_Ga–Si_As(0)", "Sommerfeld_factor_at_300_K": 1.0, "coefficient_at_300_K_cm³_per_s": 5.8e-17, "cross_section_cm²": {"150 K": "under 1e-24", "450 K": 4.9e-23}}}, "hole_capture": {"reaction": "Be_Ga–Si_As(-1) + h⁺ → Be_Ga–Si_As(0)", "centre": "attractive", "energy_released_eV": {"HSE06": 0.15, "DD-r²SCAN": 0.16, "HISS": 0.32}, "barrier_rests_on_an_extended_curve_in": "HSE06, DD-r²SCAN and HISS", "barrier_on_the_curves_eV": {"HSE06": 0.01, "DD-r²SCAN": 0.14, "HISS": 0.0}, "Marcus's_barrier_eV": {"DD-r²SCAN": 0.07, "HISS": 0.0}, "emitted_light_eV": {"DD-r²SCAN": 0.12}, "its_width_at_0_K_eV": {"DD-r²SCAN": 0.07}, "absorbed_light_that_frees_the_carrier_eV": {"HSE06": 0.5, "DD-r²SCAN": 0.21, "HISS": 0.82}, "doubts_on_the_cross_section": "A value over 7.3e-14 cm² passes what s-wave scattering allows at 300 K, so it only shows that the capture is very fast.", "direct_multiphonon_cross_section_at_300_K_cm²": {"HSE06": 9.6e-13, "HISS": 1e-12}, "its_range_among_the_hybrids_in_decades": 0.0, "in_HSE06": {"coupling_eV_per_u½Å": 0.044, "coupling_taken_at": "Be_Ga–Si_As(0)", "Sommerfeld_factor_at_300_K": 4.5, "coefficient_at_300_K_cm³_per_s": 1.5e-05, "cross_section_cm²": {"150 K": 1.8e-12, "450 K": 6.3e-13}, "its_activation_energy_near_300_K_eV": -0.03}}, "agreement_between_methods": {"the_level_lies": {"in the gap's lower half": "HSE06, DD-r²SCAN and HISS"}, "the_lower_barrier_on_the_curves_is": {"the hole's": "HSE06 and DD-r²SCAN"}, "the_electron's_capture_is": {"inverted": "HSE06, DD-r²SCAN and HISS"}, "the_hole's_capture_is": {"inverted": "HSE06, DD-r²SCAN and HISS"}, "range_of_λ_among_the_hybrids_as_percent_of_its_mean": 157}, "atoms_in_HSE06": {"orbital_that_takes_the_carrier": "By Löwdin's projections at x = 0.5 and one k-point, which can make like atoms differ, it has 36% on Si1 (mostly p), and 15% on the half of the atoms that is furthest from the defect.", "bonds_and_near_distances_that_change_most_Å_from_0_to_-1": ["Be1–Si1 3.045 → 2.441", "As3–Be1 2.213 → 2.258", "As2–Be1 2.214 → 2.258", "As1–Be1 2.210 → 2.253", "As2–Ga4 2.493 → 2.468", "As3–Ga5 2.493 → 2.468"], "columns": "atom | place at x = 0, in Å from the defect's middle | move to x = 1, in Å | moments at x = 0 and 1, in μB | Bader charges likewise", "nearest_atoms": ["Be1 | -0.88 -0.88 -0.88 | 0.17 0.17 0.17 | 0.00 0.10 | 1.52 1.50", "Si1 | 0.88 0.88 0.88 | -0.18 -0.18 -0.18 | 0.00 0.30 | -0.22 -0.46", "As1 | -1.97 0.71 -1.97 | 0.01 -0.02 0.01 | 0.00 0.03 | -1.12 -1.04", "As2 | 0.72 -1.96 -1.96 | -0.02 0.01 0.00 | 0.00 0.04 | -1.12 -1.04", "As3 | -1.96 -1.96 0.72 | 0.00 0.01 -0.02 | 0.00 0.04 | -1.12 -1.04", "Ga1 | 2.15 -0.69 2.15 | -0.05 0.06 -0.05 | 0.00 0.02 | 0.65 0.63", "Ga2 | -0.71 2.14 2.14 | 0.06 -0.04 -0.04 | 0.00 0.03 | 0.65 0.63", "Ga3 | 2.14 2.14 -0.71 | -0.04 -0.04 0.06 | 0.00 0.03 | 0.65 0.63", "Ga4 | -0.62 -3.44 -3.45 | 0.01 0.01 0.01 | 0.00 0.02 | 0.80 0.80", "Ga5 | -3.45 -3.44 -0.62 | 0.01 0.01 0.01 | 0.00 0.02 | 0.80 0.80"]}, "curves_in_HSE06": {"columns": "x | Q in u½Å | the cell's energy in eV above its own minimum, of Be_Ga–Si_As(0) | of Be_Ga–Si_As(-1). Brackets mark a point that the curve leaves out, as one charge's electrons are changing their state there or before it, and a dash one that wasn't obtained.", "points": ["-2.95 | -7.34 | 2.601 | –", "-2.27 | -5.65 | 1.417 | (2.533)", "-1.63 | -4.06 | 0.651 | (1.725)", "-0.96 | -2.40 | 0.191 | (1.060)", "0.00 | 0.00 | 0.000 | 0.340", "0.25 | 0.62 | 0.006 | 0.206", "0.50 | 1.24 | 0.020 | 0.100", "0.75 | 1.87 | 0.037 | 0.028", "1.00 | 2.49 | (0.060) | 0.000", "1.58 | 3.95 | (0.323) | 0.235", "1.87 | 4.65 | (0.784) | 0.685", "2.11 | 5.26 | – | 1.532", "2.30 | 5.73 | – | 2.671"]}, "host_crystal": {"primitive_cell_Å": ["2.8340 -2.8341 0.0000", "-2.8340 0.0000 -2.8340", "2.8340 2.8341 0.0000"], "supercell_matrix": [[3, 6, 3], [3, 0, 3], [3, 0, -3]], "nearest_image_Å": 17, "means_over_directions_in_r²SCAN": {"optical_permittivity": 11.67, "static_permittivity": 13.6, "mean_longitudinal_optical_phonon_meV": 36}, "masses_of_one_band_and_valley_in_HSE06": {"electron": {"density_of_states": 0.061, "harmonic_mean": 0.061}, "hole": {"density_of_states": 0.58, "harmonic_mean": 0.13}}}, "notes_on_the_results": {"notes_with_values_in_HSE06_unless_they_name_another_method": ["In the search for starts this pair at 0 and -1 lay above its separated parts at every Fermi level, so there it isn't bound, and would last only while they can't move.", "In DD-r²SCAN an atom ended over 0.25 Å from its start, so the values are for another structure than HSE06's.", "In HISS the level stops moving along the line before it reaches the conduction band. An excited state, which an extended curve may follow, or other motions could still take it there, so this doesn't show that electrons are captured slowly.", "In HISS the relaxation energy of Be_Ga–Si_As(0) is from a calculated point that the curves leave out, where the carrier has partly spread. The extended curve passes above it, at 0.32 eV, since the spreading lowers that point and the extension can overshoot, so the hole's barrier is rough.", "In r²SCAN a carrier spread over the cell on relaxing, so there are no values.", "In this host bonds that should be equal can come out slightly unequal. "]}, "run_times": ["HSE06 relaxation and search for lower electronic states in our DFT code, 3 runs (216 atoms): 27 to 35 s each on one H100.", "HSE06 in our DFT code: both charges' relaxations, the points of both curves, and the searches for lower electronic states (216 atoms): 283 s on one H100.", "HSE06 relaxation of the perfect supercell, and band edges in the primitive cell, in our DFT code (216 atoms): 13 s on one H200.", "HSE06 electron–phonon couplings with the band edges in our DFT code (216 atoms): 173 s on one H100.", "DD-r²SCAN in our DFT code: both charges' relaxations, the points of both curves, and the searches for lower electronic states (216 atoms): 432 s on one H100.", "DD-r²SCAN relaxation of the perfect supercell, and band edges in the primitive cell, in our DFT code (216 atoms): 17 s on one H100.", "HISS in our DFT code: both charges' relaxations, the points of both curves, and the searches for lower electronic states (216 atoms): 306 s on one H100.", "HISS relaxation of the perfect supercell, and band edges in the primitive cell, in our DFT code (216 atoms): 24 s on one H100.", "r²SCAN in our DFT code: both charges' relaxations, the points of both curves, and the searches for lower electronic states (216 atoms): 2,219 s on 32 vCPUs (Intel Xeon 6975P-C).", "r²SCAN relaxation of the perfect supercell, and band edges in the primitive cell, in our DFT code (216 atoms): 34 s on 32 vCPUs (AMD EPYC)."]}